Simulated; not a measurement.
{"formula": "Na2YScO4", "space_group": "P2/m", "property": "electric field gradients and quadrupole couplings", "method": {"name": "r²SCAN", "program": "dft", "known_error": "In our tests on 74 crystals, 83 quadrupole couplings of various elements lay typically 10% from the measured ones, and within 25% four times in five, though small ones can be far off."}, "notes": ["The gradients are for atoms at rest. Vzz is the tensor's principal value of largest size. A coupling is the size of eQVzz/h, for the isotope's tabulated quadrupole moment Q (Stone, IAEA, INDC(NDS)-0833, 2021). A site's number counts its element's sites in the structure's order.", "The remaining notes are on the crystal's structure and ground state.", "The gap in r²SCAN is typically 20 to 30% too narrow, by our tests."], "structure": {"cell": {"a": 5.686, "b": 3.283, "c": 5.769, "beta": 109.2}, "sites": [["Na", "1a", 0, 0, 0], ["Na", "1e", 0.5, 0.5, 0], ["Y", "1f", 0, 0.5, 0.5], ["Sc", "1g", 0.5, 0, 0.5], ["O", "2m", 0.2513, 0, 0.7101], ["O", "2n", 0.2762, 0.5, 0.293]], "relaxed_in": "r²SCAN", "starting_structure": "a calculated one from the Alexandria database"}, "values": {"sites": {"Na1": {"Vzz_1e21_V_per_m2": -0.45, "asymmetry": 0.05, "Vzz_axis": "at 41° to its shortest bond (to O)", "isotope": "23Na", "quadrupole_coupling_size_MHz": 1.13, "highest_NQR_line_MHz": 0.563}, "Na2": {"Vzz_1e21_V_per_m2": -0.72, "asymmetry": 0.56, "Vzz_axis": "at 38° to its shortest bond (to O)", "isotope": "23Na", "quadrupole_coupling_size_MHz": 1.82, "highest_NQR_line_MHz": 0.954}, "Y": {"Vzz_1e21_V_per_m2": 8.72, "asymmetry": 0.44}, "Sc": {"Vzz_1e21_V_per_m2": 2.55, "asymmetry": 0.1, "isotope": "45Sc", "quadrupole_coupling_size_MHz": 13.6, "highest_NQR_line_MHz": 2.91}, "O1": {"Vzz_1e21_V_per_m2": 1.7, "asymmetry": 0.65, "isotope": "17O", "quadrupole_coupling_size_MHz": 1.05, "highest_NQR_line_MHz": 0.294}, "O2": {"Vzz_1e21_V_per_m2": -1.82, "asymmetry": 0.37, "isotope": "17O", "quadrupole_coupling_size_MHz": 1.13, "highest_NQR_line_MHz": 0.33}}}, "ground_state": {"method": "r²SCAN", "program": "dft", "energy_above_hull_meV_per_atom": 30, "magnetic_order": "none"}, "run_times": {"this_property": ["r²SCAN single point with electric field gradients (8 atoms, 384 k-points): 23 s on 4 vCPUs (Intel Xeon)."]}}